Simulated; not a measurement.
{"what": "The passage of one Zr atom through monolayer h-BN with a four-atom hole (one B and its three neighbours).", "series": ["Metals through monolayer h-BN with a four-atom hole (one B and its three neighbours) (the metal changes)", "Zr through openings in monolayer h-BN (the opening changes)"], "method": "Plane-wave PAW DFT in our DFT code, with a smooth cutoff about 510 eV, Gaussian smearing of 0.01 eV, a dipole correction and a search for lower electronic states at each minimum and top. Structures, and every value that names no other method, are from r²SCAN+rVV10 on Γ alone, at its own lattice constant. The values of HSE06+rVV10, rev-vdW-DF2, RPBE are single points at those structures, and not their own minima or saddles. HSE06's rVV10 has our DFT code's own fitted damping. RPBE has no dispersion. The periodic cell is neutral, with one guest, and the sheet free-standing, with no substrate, metal film or field. Energies are static, with no zero-point or thermal terms, and with collinear spin and no spin–orbit coupling.", "search": "The learned potential PET-MAD-S 1.6 proposed the structures: it dropped the atom on up to ten spots of each face (or of one, where they're alike) and put it at 16 random places in the sheet, all within 3.1 Å of the defect's middle, and relaxed 1 way through, of which 1 had its minima relaxed in DFT. The minima and tops given here were then relaxed in r²SCAN+rVV10, with every atom free and the cell fixed, the tops by a climbing elastic band. The atom was also dropped into the widest channel in r²SCAN+rVV10 itself. The path is the lowest over all those hops, which may be joined through copies by symmetry. Hops that looked far lower than the highest weren't climbed. No path was tried on which the atom stays behind in place of one of the sheet's, so a lower route may exist.", "lab_check": "The barriers are unchecked, as we found no measured one for a metal's passage through a known opening. Against related measurements, mostly on supported sheets or bulk crystals, r²SCAN+rVV10 missed two of our marks. Taking a top under the free atom's energy plus 0.3 eV as passable, it gave 4 of 5 reported outcomes (3 of them inferred with DFT's help), but not the only one that was blocked, Au at bilayer silica. For K on graphene it gave a binding 46% (0.46 eV) stronger, and a height just over 7% lower, than those on graphite, against marks of 25% and 7%. It met our marks on 6 bond lengths in graphene's holes (1.2% off on average; 4 are EXAFS fits of N-doped carbon powders) and on adatoms' sites and magnetism (5 of 6 right, but not Co's site).", "known_errors": "The search can miss a lower path or minimum. A second one, with other random starts and twice the effort, moved 5 of 58 random cases' barriers by over 0.1 eV: one down by 0.4 eV (53%), and four up by 8 to 14%. Another learned potential led DFT to a barrier over 0.1 eV lower in 2 of 27 (by 4 to 5%), and to such a deeper minimum in 1 of 28 (by 7% of its binding). Cells about twice as large moved 10 barriers by 0.05 eV on average (1.5% of their mean, but 45% of the smallest), and their binding energies by up to 7%, though the cases that depend most on the k-mesh weren't among them. In 4 cases VASP, on the same structures, differed by up to 0.02 eV in the barrier (at most 8%) and up to 0.13 eV in the binding energy (29% of that one).", "definitions": "A minimum counts if the guest has pulled none of the sheet's atoms from its place and lies within 3.9 Å of the defect's axis, or else only where no other was found. A landing is the lowest such one that an atom dropped from that side relaxed into, which can lie within the sheet, or at which the proposed paths stopped at over 0.5 Å from the middle on that side, if the way from there has the same top. A barrier is the path's top over that landing, so it leaves out the energy to get away again afterwards. The binding energy is the free atom's and the empty sheet's, less that of the deepest minimum that counts, which needn't lie on the path. A height is over the sheet's middle plane, as that lies about the atom. The solid metal is hcp Zr.", "empty_sheet": {"cell": "B35N33", "unstrained_lattice_constant_A": 2.499, "faces_are_alike": true, "widest_straight_channel_radius_to_the_nuclei_A": 2.35, "buckling_A": 0.0, "cell_moment_muB": {"r²SCAN+rVV10": 0.0, "HSE06+rVV10": 0.0, "rev-vdW-DF2": 0.0, "RPBE": 0.0}, "highest_filled_and_lowest_empty_level_from_the_upper_vacuum_eV": {"r²SCAN+rVV10": [-6.24, -2.05], "HSE06+rVV10": [-6.78, -1.82]}, "about": "This is the lowest form that was found from starts near the plain cut. One whose atoms have hopped to other sites could be lower.", "largest_move_as_the_opening_relaxed_A": 0.27}, "free_atom_moment_muB": {"r²SCAN+rVV10": 4.0, "HSE06+rVV10": 4.0, "rev-vdW-DF2": 2.0, "RPBE": 2.0}, "outcome": "From above the atom relaxes as far as it does from below, so no barrier was found on the way in. What holds it back is the depth of its minimum. In r²SCAN+rVV10 the opening holds the atom 2.8 eV more tightly than the perfect sheet does, so getting away costs more than passing.", "energies": {"barrier_from_above_eV": {"r²SCAN+rVV10": 0.0}, "binding_energy_eV": {"r²SCAN+rVV10": 3.83, "HSE06+rVV10": 3.92, "rev-vdW-DF2": 4.14, "RPBE": 3.38}, "deepest_minimum_over_the_solid_metal_eV": {"r²SCAN+rVV10": 2.13}, "deepest_minimum_over_an_adatom_on_the_perfect_sheet_eV": {"r²SCAN+rVV10": -2.81, "HSE06+rVV10": -2.81, "rev-vdW-DF2": -3.05, "RPBE": -2.91}}, "agreement": {"binding_energy": "The 4 functionals span 0.76 eV (20% of r²SCAN+rVV10's value), and agree on the sign."}, "landing_from_above": {"height_A": 0.01, "nearest_neighbours_A": {"B": [2.39, 2.39, 2.39, 2.39, 2.39, 2.39], "N": [2.6, 2.6, 2.6]}, "guest_hirshfeld_moment_muB": 0.0, "guest_bader_charge_e": 1.45, "largest_move_of_a_sheet_atom_A": 0.05, "cell_moment_muB": {"r²SCAN+rVV10": 0.0, "HSE06+rVV10": 0.0, "rev-vdW-DF2": 0.0, "RPBE": 0.0}, "highest_filled_and_lowest_empty_level_from_the_upper_vacuum_eV": {"r²SCAN+rVV10": [-3.82, -2.54], "HSE06+rVV10": [-4.09, -2.3]}}, "structures": {"about": "Cartesian positions in Å, from r²SCAN+rVV10, of the guest and of 24 of the sheet's atoms about its way.", "cell": [[14.996, 0.0, 0.0], [-7.498, 12.987, 0.0], [0.0, 0.0, 14.0]], "empty": ["B -1.00 2.13 0.00", "B -2.47 4.30 0.00", "N -1.22 3.57 0.00", "B 1.34 -1.93 0.00", "N 2.48 -2.84 0.00", "B 2.34 -0.19 0.00", "N 3.70 -0.73 0.00", "B 1.00 2.13 0.00", "N 2.26 1.31 0.00", "B 0.00 4.34 0.00", "N 1.22 3.57 0.00", "B 3.76 -2.17 0.00", "B 3.61 2.09 0.00", "B -4.96 -0.01 0.00", "N -3.70 -0.73 0.00", "B -2.49 -4.29 0.00", "B -3.76 -2.17 0.00", "N -2.48 -2.84 0.00", "B -2.34 -0.19 0.00", "B -3.61 2.09 0.00", "N -2.26 1.31 0.00", "B 0.00 -4.17 0.00", "B -1.34 -1.93 0.00", "N 0.00 -2.61 0.00"], "landing_from_above": ["Zr 0.00 0.00 0.01", "B -1.00 2.17 0.00", "B -2.47 4.31 0.00", "N -1.21 3.61 -0.01", "B 1.38 -1.95 0.00", "N 2.52 -2.85 0.00", "B 2.38 -0.22 0.00", "N 3.73 -0.76 0.00", "B 1.00 2.17 -0.01", "N 2.25 1.30 0.00", "B 0.00 4.37 -0.01", "N 1.21 3.61 -0.01", "B 3.78 -2.18 0.00", "B 3.61 2.08 0.00", "B -4.97 -0.02 0.00", "N -3.73 -0.76 0.00", "B -2.50 -4.29 0.00", "B -3.78 -2.18 0.00", "N -2.52 -2.85 -0.01", "B -2.38 -0.22 0.00", "B -3.61 2.08 0.00", "N -2.25 1.30 0.00", "B 0.00 -4.17 0.00", "B -1.38 -1.95 -0.01", "N 0.00 -2.60 0.00"]}, "run_times": ["relaxation with r²SCAN+rVV10 in our DFT code (2 atoms): 4 s on 8 vCPUs (AMD EPYC).", "starting structures, relaxed by the learned potential PET-MAD-S 1.6 (68 atoms): 52 s on 4 vCPUs (AMD EPYC).", "r²SCAN+rVV10 relaxations in our DFT code, with searches for lower electronic states, 21 runs (68 to 69 atoms): 28 to 669 s each on 16 vCPUs (AMD EPYC, AMD EPYC 9755, Intel Xeon).", "a search for resting places and paths, by the learned potential PET-MAD-S 1.6 (69 atoms): 130 s on 8 vCPUs (AMD EPYC).", "single points in our DFT code, with searches for lower electronic states, by r²SCAN+rVV10, rev-vdW-DF2, RPBE, 3 runs (1 to 69 atoms): 40 to 214 s each on 16 vCPUs (AMD EPYC, Intel Xeon).", "HSE06+rVV10 single point in our DFT code, started from r²SCAN+rVV10's, with searches for lower electronic states (69 atoms): 21 s on one H100.", "HSE06+rVV10 single point in our DFT code, started from r²SCAN+rVV10's, with searches for lower electronic states, 2 runs (1 to 68 atoms): 24 to 25 s each on one H200.", "r²SCAN+rVV10 single points of the free atom in our DFT code, from 2 starts of its spin, with searches for lower electronic states (1 atoms): 140 s on 8 vCPUs (AMD EPYC).", "rev-vdW-DF2 single points of the free atom in our DFT code, from 2 starts of its spin, with searches for lower electronic states (1 atoms): 121 s on 8 vCPUs (AMD EPYC).", "RPBE single points of the free atom in our DFT code, from 2 starts of its spin, with searches for lower electronic states (1 atoms): 100 s on 8 vCPUs (AMD EPYC).", "HSE06+rVV10 single points of the free atom in our DFT code, from 2 starts of its spin, with searches for lower electronic states (1 atoms): 246 s on 8 vCPUs (AMD EPYC).", "r²SCAN+rVV10 relaxation of the solid metal in our DFT code (2 atoms): 12 s on 8 vCPUs (AMD EPYC)."]}